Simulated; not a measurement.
{"formula": "AgCd2InSe4", "space_group": "I-42m", "property": "point defect", "of": {"defect": "Ag vacancy"}, "method": {"name": "DD-RSH-CAM supercell at one k-point, with the atoms held where r²SCAN+rVV10 left them after a search in PBEsol, and corrected for its size", "program": "VASP 6.6.1, with our DFT code for the band gap and the permittivities, and pydefect 0.10.1 for the correction", "known_error": "This sort of defect wasn't checked systematically, but donors' levels deeper than 0.1 eV were 0.4 eV from measured ones on average, and anion vacancies' 0.2 eV."}, "notes": ["Charges from +1 to −1 were calculated, in a supercell of 48 atoms whose images lie 11.4 Å apart. There, at one mean-value k-point, away from Γ, VASP relaxed eight defect structures with PBEsol, and then, with r²SCAN+rVV10, the best at each charge that the defect held. A relaxation stops, often at its first step in the second functional, once it is predicted to gain under 4 meV more in the first or 8 meV in the second, and that gain is counted. One that runs out of steps may have up to 50 meV left. The size correction (after Kumagai and Oba) uses a static permittivity of 10.4 to 10.6 by axis.", "Only the nearest neighbours are listed, so longer bonds may be left out.", "The remaining notes are on the crystal's structure and ground state.", "r²SCAN+rVV10 puts Cu's and Ag's filled d levels too high, so such a compound's gap is typically 0.6 to 1.1 eV too narrow, and can close."], "caution": "Some of these results are doubtful; see the notes after them.", "values": {"host_band_gap_eV": 1.64, "stable_charges": [1, -1], "further_charges_may_be_stable": true, "transition_levels": [{"charges": "+1/-1", "above_valence_band_eV": 0.25, "below_conduction_band_eV": 1.39}]}, "structure": {"cell": {"a": 6.115, "c": 11.978}, "sites": [["Ag", "2a", 0, 0, 0], ["Cd", "4d", 0, 0.5, 0.25], ["In", "2b", 0, 0, 0.5], ["Se", "8i", 0.2468, 0.2468, 0.3769]], "relaxed_in": "r²SCAN+rVV10", "starting_structure": "a calculated one from the Alexandria database"}, "ground_state": {"method": "r²SCAN+rVV10", "program": "our DFT code", "energy_above_hull_meV_per_atom": 1, "magnetic_order": "none"}, "notes_on_the_results": {"notes": ["VASP then ran DD-RSH-CAM on three of the defect's structures and on the perfect cell, with the atoms held. Those are the states that were stable in r²SCAN or might become so, and the hybrid hasn't tested any other charge. The valence-band top is the perfect cell's highest level, moved by r²SCAN's step from its k-point to the true top, and the gap of 1.6 eV is DD-RSH-CAM's by our DFT code. DD-RSH-CAM's share of exact exchange falls from 100% at short range to 14% at long range, which is the inverse of the crystal's electronic permittivity, and is half way between at 0.4 Å.", "As the Fermi level rises through the gap, the defect's charge goes from +1 to −1. (+1/−1) lies 0.25 eV above the valence-band top and 1.39 eV below the conduction-band bottom. It takes more than one electron at once (negative U), and there the charge 0 lies 0.19 eV higher by a hydrogen-like estimate.", "Counting from the valence-band top, the study from r²SCAN+rVV10's energies, in HSE06's gap of 1.2 eV, has (0/−1) shallow, about 0.065 eV from the valence-band top by a hydrogen-like model.", "At a charge of −1, its 4 nearest Se (at first 2.64 Å away) move about 0.2 Å inwards. At a charge of +1, one Se atom nearby moves 1.0 Å towards the site, and then has 1 Se at 2.40 Å, 1 In at 2.71 Å and 1 Cd at 2.76 Å, while one other Se atom moves 0.9 Å towards the site.", "In DD-RSH-CAM some of the charge is in a band at a charge of 0, so that state is left out.", "A charge of 0 came out stable in r²SCAN, and here its energy is only an estimate, so the level that skips it may be false."]}, "run_times": {"this_property": ["Our DFT code, r²SCAN DFPT permittivity and Born charges with their ground state (8 atoms, 200 k-points, further k-points of its own for the field's response): 26 s on 16 vCPUs (AMD EPYC).", "Our DFT code, RPA@r²SCAN dielectric matrix at one q-point with its ground state (8 atoms, 4 k-points, 934 empty bands, 150 eV screening cutoff): 12 s on 16 vCPUs (AMD EPYC).", "Our DFT code, DD-RSH-CAM single point (8 atoms, 75 k-points): 25 s on 16 vCPUs (AMD EPYC).", "Our DFT code, r²SCAN single point, 2 runs (8 atoms): 6 s (75 k-points) and 12 s (200 k-points) on 4 vCPUs (Intel Xeon 6975P-C).", "Our DFT code, r²SCAN single point with band energies, 3 runs (8 atoms): from 8 s (75 k-points, bands at 4 k-points) to 14 s (5×5×5 k-mesh, bands at 70 k-points) on 4 vCPUs, summing to 31 s.", "Our DFT code, HSE06 single point (8 atoms, 75 k-points): 36 s on 16 vCPUs (AMD EPYC).", "Our DFT code, r²SCAN DFPT Γ-point phonons, permittivity and Born charges with their ground state (8 atoms, 200 k-points, further k-points of its own for the field's response): 4.3 min on 4 vCPUs (Intel Xeon 6975P-C).", "pydefect, finite-size charge corrections, 9 runs: 2 to 4 s each on 4 vCPUs, summing to 21 s.", "Its runs, timed or not, include those on the perfect crystal, and the semilocal search for the defect's structures."]}}